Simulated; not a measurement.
{"formula": "Sr2InTeS5", "space_group": "Cmc2_1", "property": "phonon spectrum", "method": {"name": "harmonic phonons by finite displacements in r²SCAN+rVV10", "program": "Our DFT code for the forces and phonopy 4.13 for the interpolation, with our own scripts for the force constants and sums", "known_error": "In our tests of r²SCAN, 11 of 136 crystals with a measured structure had an imaginary mode, and in 7 crystals whose lowest mode was at 20i to 73i cm⁻¹, VASP's lay within 9 cm⁻¹ of it."}, "notes": ["The force constants are from frozen waves at 6 distinct wavevectors, on a superlattice that is at least 8 Å across.", "The electrons are smeared by 0.15 eV, which weakens any anomaly that comes from the Fermi surface.", "The zone's boundary is listed only where a wave doubles the cell.", "In a metal an imaginary mode can depend on the functional: in our test on a compound without moments, one of about 70i cm⁻¹ in r²SCAN was a real 75 in PBEsol.", "The k-points can move a metal's low modes far: in our tests a denser mesh raised one by half in one metal, and made a large imaginary one real in another.", "The dispersion's lines are in the reciprocal axes of the conventional cell, and run from Γ up to the wave that doubles the primitive cell. A point with * is interpolated, which is least sure for the lowest branches, and can make a real mode imaginary. On a superlattice under 10 Å across, a low mode with * can be off by half or more, as one was in our test of HfVGe.", "A negative frequency is an imaginary one.", "Wavevectors q are in the reciprocal axes of the conventional cell. After ≡ comes the shortest equivalent one.", "The values leave out spin–orbit coupling."], "caution": "Some of these results are doubtful; see the notes after them.", "structure": {"cell": {"a": 4.253, "b": 17.286, "c": 12.256}, "sites": [["Sr", "4a", 0, 0.1048, 0], ["Sr", "4a", 0, 0.1351, 0.3748], ["In", "4a", 0, 0.4385, 0.2505], ["Te", "4a", 0, 0.2206, 0.6518], ["S", "4a", 0, 0.0449, 0.6414], ["S", "4a", 0, 0.2813, 0.0424], ["S", "4a", 0, 0.3146, 0.3525], ["S", "4a", 0, 0.3593, 0.6847], ["S", "4a", 0, 0.4839, 0.9172]], "relaxed_in": "r²SCAN+rVV10", "starting_structure": "a calculated one from the Alexandria database"}, "values": {"has_imaginary_modes": true, "most_imaginary_frequency_cm-1": -102, "most_imaginary_at": "q = (1/2, 1/2, 0)", "highest_frequency_cm-1": 347, "optical_frequencies_at_gamma_cm-1": [-101, -73, 43, 56, 57, 58, 64, 67, 68, 73, 75, 75, 78, 86, 86, 87, 95, 99, 100, 110, 119, 126, 127, 139, 143, 147, 151, 158, 160, 161, 163, 164, 168, 176, 179, 202, 207, 211, 224, 261, 264, 274, 277, 277, 278, 298, 302, 322, 323, 331, 344], "frequencies_at_zone_boundary_cm-1": {"q = (1/2, 1/2, 0)": [-102, -101, 56, 59, 64, 64, 71, 74, 78, 79, 81, 83, 90, 93, 94, 96, 105, 107, 119, 121, 124, 126, 130, 130, 141, 144, 145, 150, 153, 154, 163, 164, 167, 171, 203, 204, 206, 206, 215, 216, 220, 221, 239, 240, 264, 264, 288, 290, 298, 302, 317, 318, 328, 331], "q = (1/2, 1/2, 1/2)": [-102, -102, 58, 58, 66, 66, 73, 73, 78, 78, 83, 83, 90, 90, 93, 93, 108, 108, 119, 119, 124, 124, 131, 131, 142, 142, 147, 147, 154, 154, 163, 163, 169, 169, 203, 203, 207, 207, 215, 215, 221, 221, 239, 239, 264, 264, 289, 289, 301, 301, 318, 318, 329, 329], "q = (1, 0, 0) ≡ (0, 1, 0)": [-101, -73, 36, 41, 43, 46, 48, 52, 61, 61, 65, 69, 72, 77, 78, 84, 85, 88, 89, 90, 96, 96, 105, 108, 119, 125, 133, 137, 140, 150, 160, 162, 163, 163, 172, 176, 177, 178, 206, 212, 216, 231, 258, 259, 271, 277, 278, 284, 303, 308, 326, 326, 346, 346], "q = (1, 0, 1/2) ≡ (0, 1, 1/2)": [-90, -90, 34, 34, 51, 51, 53, 53, 56, 56, 71, 71, 79, 79, 79, 79, 86, 86, 88, 88, 97, 97, 103, 103, 122, 122, 138, 138, 144, 144, 161, 161, 162, 162, 174, 174, 178, 178, 209, 209, 222, 222, 259, 259, 278, 278, 278, 278, 306, 306, 327, 327, 345, 345], "q = (0, 0, 1/2)": [-90, -90, 29, 29, 39, 39, 44, 44, 62, 62, 73, 73, 75, 75, 76, 76, 82, 82, 87, 87, 98, 98, 116, 116, 128, 128, 144, 144, 144, 144, 157, 157, 162, 162, 169, 169, 177, 177, 204, 204, 219, 219, 262, 262, 277, 277, 278, 278, 300, 300, 323, 323, 339, 339]}, "dispersion_cm-1": {"(ζ, 0, 0)": {"ζ = 0": [-101, -73, 0, 0, 0, 43, 56, 57, 58, 64, 67, 68, 73, 75, 75, 78, 86, 87, 87, 95, 99, 100, 110, 119, 126, 127, 139, 143, 147, 151, 158, 160, 161, 163, 164, 168, 176, 179, 202, 207, 211, 224, 261, 264, 274, 277, 277, 279, 298, 302, 322, 323, 331, 344], "ζ = 1/2*": [-102, -101, 57, 57, 63, 65, 70, 75, 77, 80, 81, 87, 90, 91, 93, 94, 106, 109, 117, 120, 124, 126, 130, 132, 142, 143, 145, 151, 151, 154, 161, 164, 170, 170, 203, 203, 207, 207, 214, 217, 220, 221, 238, 240, 264, 265, 288, 290, 298, 302, 316, 319, 328, 331], "ζ = 7/12*": [-102, -100, 56, 58, 62, 63, 70, 73, 75, 79, 81, 87, 88, 90, 90, 97, 106, 107, 119, 121, 122, 127, 129, 130, 139, 140, 144, 152, 155, 156, 159, 162, 172, 175, 201, 203, 207, 209, 211, 213, 215, 216, 239, 240, 264, 265, 289, 290, 299, 302, 317, 322, 329, 331], "ζ = 1": [-101, -73, 36, 41, 43, 46, 48, 52, 61, 61, 65, 69, 72, 77, 78, 84, 85, 88, 89, 90, 96, 96, 105, 108, 119, 125, 133, 137, 140, 150, 160, 162, 163, 163, 172, 176, 177, 178, 206, 212, 216, 231, 258, 259, 271, 277, 278, 284, 303, 308, 326, 326, 346, 346]}, "(0, ζ, 0)": {"ζ = 0": [-101, -73, 0, 0, 0, 43, 56, 57, 58, 64, 67, 68, 73, 75, 75, 78, 86, 87, 87, 95, 99, 100, 110, 119, 126, 127, 139, 143, 147, 151, 158, 160, 161, 163, 164, 168, 176, 179, 202, 207, 211, 224, 261, 264, 274, 277, 277, 279, 298, 302, 322, 323, 331, 344], "ζ = 1/2*": [-101, -73, 20, 23, 37, 47, 49, 58, 58, 62, 67, 67, 71, 76, 79, 80, 86, 87, 88, 93, 97, 101, 112, 114, 120, 122, 138, 142, 145, 149, 159, 161, 164, 164, 167, 170, 176, 179, 203, 210, 214, 227, 260, 262, 272, 277, 278, 280, 300, 306, 323, 327, 335, 347], "ζ = 11/12*": [-101, -73, 35, 39, 43, 46, 49, 52, 61, 61, 65, 69, 72, 77, 78, 84, 85, 88, 89, 90, 95, 97, 105, 109, 119, 125, 134, 137, 140, 150, 160, 161, 163, 163, 172, 176, 177, 178, 206, 212, 216, 231, 258, 259, 271, 277, 278, 284, 303, 308, 326, 327, 344, 347], "ζ = 1": [-101, -73, 36, 41, 43, 46, 48, 52, 61, 61, 65, 69, 72, 77, 78, 84, 85, 88, 89, 90, 96, 96, 105, 108, 119, 125, 133, 137, 140, 150, 160, 162, 163, 163, 172, 176, 177, 178, 206, 212, 216, 231, 258, 259, 271, 277, 278, 284, 303, 308, 326, 326, 346, 346]}, "(0, 0, ζ)": {"ζ = 0": [-101, -73, 0, 0, 0, 43, 56, 57, 58, 64, 67, 68, 73, 75, 75, 78, 86, 87, 87, 95, 99, 100, 110, 119, 126, 127, 139, 143, 147, 151, 158, 160, 161, 163, 164, 168, 176, 179, 202, 207, 211, 224, 261, 264, 274, 277, 277, 279, 298, 302, 322, 323, 331, 344], "ζ = 1/4*": [-98, -80, 15, 23, 23, 41, 51, 54, 57, 65, 70, 70, 73, 75, 75, 76, 85, 87, 87, 93, 96, 98, 113, 117, 127, 128, 140, 143, 146, 147, 157, 159, 161, 164, 166, 169, 176, 178, 202, 206, 214, 223, 262, 263, 276, 277, 277, 278, 299, 301, 322, 323, 334, 343], "ζ = 1/2": [-90, -90, 29, 29, 39, 39, 44, 44, 62, 62, 73, 73, 75, 75, 76, 76, 82, 82, 87, 87, 98, 98, 116, 116, 128, 128, 144, 144, 144, 144, 157, 157, 162, 162, 169, 169, 177, 177, 204, 204, 219, 219, 262, 262, 277, 277, 278, 278, 300, 300, 323, 323, 339, 339]}}, "density_of_states": {"bin_width_cm-1": 20, "percent_of_modes": [0, 1, 6, 10, 11, 8, 7, 10, 8, 3, 8, 1, 3, 5, 4, 4, 5, 1], "percent_imaginary": 3.7}, "mean_frequency_cm-1": null, "zero_point_energy_meV_per_atom": null, "vibrational_entropy_J_per_K_mol_atoms": null, "isochoric_heat_capacity_J_per_K_mol_atoms": null}, "ground_state": {"method": "r²SCAN+rVV10", "program": "our DFT code", "energy_above_hull_meV_per_atom": 81, "magnetic_order": "none"}, "notes_on_the_results": {"notes": ["The imaginary modes weren't calculated again with more k-points, although too few can make one where the bands are steep.", "There are imaginary modes at 6 of the 6 wavevectors that were calculated. The lowest calculated mode is 102i cm⁻¹ at q = (1/2, 1/2, 0). It has 70% of its kinetic energy on Te and 29% on S. S moves furthest. So the crystal, as calculated, would distort at 0 K, unless zero-point motion prevents it. Heat can make such a structure stable, which harmonic phonons can't show.", "The sums over the modes don't count as values, since they need every mode to be real. With every imaginary mode, which is 3.7% of all, taken as a real one of the same size, the sums over the zone give a mean frequency of 161 cm⁻¹, a zero-point energy of 29.9 meV per atom, and at 298 K an entropy of 35.8 and a heat capacity of 23.5 J/(K·mol of atoms). The lowest gap in the spectrum runs from 231 to 238 cm⁻¹."]}, "run_times": {"this_property": ["Our DFT code, r²SCAN+rVV10 single point, 145 runs: from 14 s (18 atoms, 128 k-points) to 2.9 min (36 atoms, 64 k-points) on 16 vCPUs, summing to 3.2 h.", "phonopy, phonon spectrum and thermal properties from given force constants (18 atoms): 2 s on 4 vCPUs (AMD EPYC).", "phonopy, phonon density of states from given force constants (18 atoms): 2 s on 4 vCPUs (AMD EPYC).", "phonopy, phonon dispersion from given force constants (18 atoms): 2 s on 4 vCPUs (AMD EPYC).", "Together these used 51 vCPU-hours."]}}